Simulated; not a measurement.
{"formula": "Ca4LaO(BO3)3", "space_group": "Cm", "property": "relaxed structure and ground state", "method": {"name": "B3LYP", "program": "dft", "in_general": "The crystal is relaxed with density functional theory in a plane-wave PAW code, using B3LYP, a hybrid functional that was fitted to molecules, with a fifth of exact exchange, with spin. DFT starts from a learned potential's guess (PET-MAD or PET-OMat) where that lies near the starting structure, and from the starting structure too where the guess goes far. A few collinear magnetic orders are tried wherever a moment survives, and the relaxation keeps the starting symmetry unless such an order lowers it. All this is at 0 K, for perfectly ordered crystals, without zero-point energy, spin–orbit coupling, a Hubbard U or long-range dispersion forces. Here r²SCAN relaxes each crystal first and searches its magnetic orders. B3LYP then relaxes it again on a coarser k-mesh, and its energy is corrected to the usual mesh by the change that r²SCAN shows between the two. In HSE06, where we tested it, that leaves an error of about 2 meV per atom in an insulator, and up to 20 in a metal. Where both functionals give a crystal no moments and a gap of over 0.15 eV, and r²SCAN shows that the coarser mesh displaces its structure, that is corrected in the same way."}, "structure": {"cell": {"a": 8.213, "b": 16.228, "c": 3.655, "beta": 101.41}, "sites": [["Ca", "4b", 0, 0.1145, 0], ["Ca", "4b", 0.1288, 0.3197, 0.3382], ["La", "2a", 0.3545, 0, 0.669], ["B", "2a", 0.7412, 0, 0.3763], ["B", "4b", 0.3103, 0.1969, 0.7538], ["O", "2a", 0.1753, 0, 0.0851], ["O", "2a", 0.5694, 0, 0.284], ["O", "4b", 0.1588, 0.17, 0.5572], ["O", "4b", 0.319, 0.2718, 0.9322], ["O", "4b", 0.325, 0.4261, 0.4222], ["O", "4b", 0.4513, 0.1493, 0.7652]], "relaxed_in": "B3LYP", "starting_structure": "a measured one from the Crystallography Open Database", "before_relaxation": {"space_group": "Cm", "cell": {"a": 8.183, "b": 16.11, "c": 3.623, "beta": 101.36}, "sites": [["Ca", "4b", 0, 0.1138, 0], ["Ca", "4b", 0.124, 0.32, 0.3307], ["La", "2a", 0.3505, 0, 0.6651], ["B", "2a", 0.7419, 0, 0.3761], ["B", "4b", 0.3127, 0.1954, 0.7531], ["O", "2a", 0.1752, 0, 0.0811], ["O", "2a", 0.5707, 0, 0.2791], ["O", "4b", 0.1591, 0.1699, 0.5582], ["O", "4b", 0.3238, 0.2703, 0.9421], ["O", "4b", 0.3274, 0.4256, 0.4252], ["O", "4b", 0.454, 0.1478, 0.7587]]}}, "values": {"volume_Å3_per_atom": 13.26, "density_g_per_cm3": 3.42, "formation_energy_eV_per_atom": -3.275, "band_gap_eV": 6.27, "least_direct_gap_eV": 6.27, "magnetic_order": "none"}, "measured": ["Measured at an unlisted temperature: a = 8.183 Å, b = 16.110 Å, c = 3.623 Å and β = 101.36° (Zhurnal Neorganicheskoi Khimii 48, 5, 2003; COD 1510887). The relaxed volume is 2.0% larger. In the measured cell, the relaxed fractional coordinates put every atom within 0.06 Å of its measured place."], "notes_on_the_results": {"notes": ["Relaxed Ca₄LaO(BO₃)₃: space group Cm, 18 atoms in the primitive cell, 13.26 Å³ per atom, 3.42 g/cm³", "Neighbours: Ca1 has 6 O at 2.33 to 2.44 Å [CaO₆ octahedron, angles 80 to 99°]. Ca2 has 8 O (6 at 2.34 to 2.55 and 2 at 2.97 to 3.06 Å). La has 6 O at 2.32 to 2.57 Å [LaO₆ octahedron, uneven bonds, angles 75 to 104°; 2 more O at 3.18 Å]. B1 and B2 have 3 O at 1.37 to 1.39 Å. O1 has 2 La at 2.32 and 2.34 Å and 2 Ca at 2.33 Å. O2 has 1 B at 1.38 Å, 2 La at 2.47 and 2.57 Å and 2 Ca at 2.97 Å. O3 and O5 have 1 B at 1.38 Å and 3 Ca at 2.34 to 2.55 Å. O4 has 1 B at 1.37 Å and 4 Ca (3 at 2.35 to 2.53 and 1 at 3.06 Å). O6 has 1 B at 1.39 Å, 2 Ca at 2.36 and 2.39 Å and 1 La at 2.55 Å. The shortest Ca–B distance is 2.76 Å, Ca–Ca 3.64 Å, La–La 3.65 Å and Ca–La 3.85 Å.", "Formation energy: −3.275 eV per atom, from fcc Ca (space group Fm-3m), double hcp La (space group P6_3/mmc), α-rhombohedral B (space group R-3m) and O₂ molecules.", "Magnetism: no moments.", "r²SCAN had relaxed the crystal to 12.92 Å³ per atom.", "Band gap (B3LYP): 6.27 eV, direct, at Γ. On this structure r²SCAN's gap is 4.79 eV, and direct."]}, "run_times": {"this_calculation": ["r²SCAN single point, 2 runs (18 atoms): 10 s (15 k-points) and 32 s (48 k-points, spin-polarised) on 4 vCPUs (Intel Xeon).", "r²SCAN single point, 2 runs (18 atoms): 10 s (192 k-points) and 17 s (180 k-points) on 16 vCPUs (AMD EPYC).", "r²SCAN relaxation (18 atoms, 48 k-points, 6 steps): 7 s on 16 vCPUs (AMD EPYC).", "B3LYP relaxation (18 atoms, 15 k-points, 6 steps): 28 s on 16 vCPUs (Intel Xeon).", "r²SCAN single point with band energies (18 atoms, 40 k-points, bands at 94 k-points): 10 s on 16 vCPUs (AMD EPYC).", "r²SCAN single point with band energies (18 atoms, 40 k-points, bands at 5 k-points): 20 s on 4 vCPUs (Intel Xeon).", "B3LYP single point (18 atoms, 24 k-points): 11 s on 16 vCPUs (AMD EPYC).", "Together these used 26 vCPU-minutes."]}}